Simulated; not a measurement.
{"formula": "Sr2Ga3Al4Si", "space_group": "P-4m2", "property": "relaxed structure and formation energy", "method": {"name": "r²SCAN", "program": "dft", "known_error": "On alloys and other crystals with few anions or none in our tests, it missed measured formation enthalpies by 0.05 eV per atom and volumes by 1.5% on average. Its competing phases and elements may have used any of our builds. Put on one zero, their energies agreed within 0.13 meV per atom in nine of ten, but about one magnetic run in fifty ended in another state."}, "notes": ["A learned potential took the relaxation's first steps, and DFT finished it. No distortion of lower symmetry was looked for, except any that an order of spins or orbitals brings, so the crystal may be unstable against one.", "The hull is built from a list of measured and predicted phases of these elements, in the same method. Most of those were relaxed by a learned potential and then loosely by DFT, which in a few left the potential's cell as it was.", "The states at the Fermi level are averaged over about 0.1 eV.", "A label such as Ga1 counts that element's sites, in the structure's order.", "Our list of phases has no other structure of this formula, so none was compared."], "values": {"formation_energy_eV_per_atom": -0.358, "energy_above_hull_meV_per_atom": 57, "cohesive_energy_eV_per_atom": 3.47, "band_gap_eV": 0.0, "states_at_fermi_level_per_eV_per_atom": 0.2, "unenhanced_sommerfeld_coefficient_mJ_per_K2_per_mol_of_atoms": 0.48, "density_g_per_cm3": 4.09, "volume_Å3_per_atom": 21.11, "magnetic_order": "none", "dimensions_of_bonding": 3, "is_polar": false, "nearest_neighbours_Å": {"Ga–Al": 2.55, "Al–Si": 2.59, "Sr–Al": 3.4}, "neighbours": {"Sr": "8 Al (4 at 3.40 and 4 at 3.52 Å), 6 Ga (4 at 3.40 and 2 at 3.42 Å) and 2 Si at 3.42 Å", "Ga1": "4 Al at 2.59 Å, 4 Si at 3.15 Å and 4 Sr at 3.42 Å", "Ga2": "5 Al (1 at 2.55 and 4 at 2.65 Å) and 4 Sr at 3.40 Å", "Al1 and Al2": "4 Ga at 2.65 Å, 4 Al at 3.15 Å and 4 Sr at 3.52 Å [distorted cuboctahedron]", "Al3": "3 Ga (1 at 2.55 and 2 at 2.59 Å), 2 Si at 2.59 Å and 4 Sr at 3.40 Å", "Si": "4 Al at 2.59 Å, 4 Ga at 3.15 Å and 4 Sr at 3.42 Å [distorted cuboctahedron]"}, "lowest_mixture_of_other_formulas": [{"formula": "SrGa2Al2", "space_group": "I4/mmm", "share_of_atoms": 0.75, "formation_energy_eV_per_atom": -0.433, "structure_is_from": "the Materials Project"}, {"formula": "SrAl2Si2", "space_group": "P-3m1", "share_of_atoms": 0.25, "formation_energy_eV_per_atom": -0.357, "structure_is_from": "the Materials Project"}], "energy_above_that_mixture_meV_per_atom": 57}, "structure": {"cell": {"a": 4.453, "c": 10.645}, "sites": [["Sr", "2g", 0, 0.5, 0.244], ["Ga", "1a", 0, 0, 0], ["Ga", "2g", 0, 0.5, 0.6353], ["Al", "1c", 0.5, 0.5, 0.5], ["Al", "1d", 0, 0, 0.5], ["Al", "2g", 0, 0.5, 0.8752], ["Si", "1b", 0.5, 0.5, 0]], "relaxed_in": "r²SCAN", "before_relaxation": {"source": "a calculated one from the Alexandria database", "space_group": "P-4m2", "cell": {"a": 4.462, "c": 10.797}, "sites": [["Sr", "2g", 0, 0.5, 0.2458], ["Ga", "1a", 0, 0, 0], ["Ga", "2g", 0, 0.5, 0.6348], ["Al", "1c", 0.5, 0.5, 0.5], ["Al", "1d", 0, 0, 0.5], ["Al", "2g", 0, 0.5, 0.8736], ["Si", "1b", 0.5, 0.5, 0]]}}, "notes_on_the_results": {"notes": ["The formation energy is relative to fcc Sr (ferromagnetic in r²SCAN, unlike the real metal; the moments lower that metal by about 8 meV per Sr atom), α-Ga, fcc Al and diamond Si.", "No moments survive from a start with parallel spins."]}, "run_times": {"relaxation_and_ground_state": ["The learned potential PET-MAD, first guess at the structure, which DFT may not use (10 atoms): 14 s on 4 vCPUs (AMD EPYC).", "r²SCAN single point, 4 runs (10 atoms): from 8 s (144 k-points, light settings) to 16 s (432 k-points) on 4 vCPUs (AMD EPYC), summing to 50 s.", "r²SCAN relaxation, 2 runs (10 atoms): 8 s (196 k-points, 5 steps) and 11 s (432 k-points, 4 steps) on 16 vCPUs (AMD EPYC).", "r²SCAN single point with band energies (10 atoms, 200 k-points, bands at 121 k-points): 11 s on 16 vCPUs (AMD EPYC).", "Together these used 12 vCPU-minutes."]}}